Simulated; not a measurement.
{"formula": "CoGe13Si17P", "space_group": "Pm", "property": "relaxed structure and formation energy", "method": {"name": "r²SCAN", "program": "dft", "known_error": "On magnetic metals in our tests, it missed measured formation enthalpies by 0.08 eV per atom and volumes by 2% on average. Its competing phases and elements may have used any of our builds. Put on one zero, their energies agreed within 0.13 meV per atom in nine of ten, but about one magnetic run in fifty ended in another state."}, "notes": ["The hull is built from a list of measured and predicted phases of these elements, in the same method. Most of those were relaxed by a learned potential and then loosely by DFT, which in a few left the potential's cell as it was.", "In our tests the cohesive energies of 22 transition metals missed by 0.4 eV per atom on average, and a compound carries its elements' errors in proportion.", "A label such as Ge1 counts that element's sites, in the structure's order.", "Our list of phases has no other structure of this formula, so none was compared.", "r²SCAN puts the magnetic metals Cr, Fe and Co too low in energy beside many of their compounds, so one that has been made can seem unstable, most of all where that element is among its competing phases. In our tests, the formation energies of CoSb, Co₂P, Zr₂Co, HfCo₂, FeGe, FeSi and Cr₃Si lay about 0.1 to 0.2 eV per atom above measured ones, but those of Pt's alloys with Cr or Fe (CrPt₃, FePt, FePt₃ and Fe₃Pt) lay about as far below.", "r²SCAN can give a metal moments that are too large, or that the real one lacks, and can choose the wrong order."], "caution": "Some of these results are doubtful; see the notes after them.", "structure": {"cell": {"a": 5.504, "b": 3.891, "c": 31.073, "beta": 90.73}, "sites": [["Co", "1a", 0.0013, 0, 0], ["Ge", "1a", 0.0381, 0, 0.7572], ["Ge", "1a", 0.0312, 0, 0.5063], ["Ge", "1a", 0.0118, 0, 0.2525], ["Ge", "1a", 0.2916, 0, 0.8225], ["Ge", "1a", 0.255, 0, 0.1869], ["Ge", "1a", 0.2741, 0, 0.4409], ["Ge", "1a", 0.2921, 0, 0.693], ["Ge", "1b", 0.4866, 0.5, 0.0642], ["Ge", "1b", 0.5061, 0.5, 0.3176], ["Ge", "1b", 0.5428, 0.5, 0.9461], ["Ge", "1b", 0.5545, 0.5, 0.8204], ["Ge", "1b", 0.768, 0.5, 0.5062], ["Ge", "1b", 0.7494, 0.5, 0.2523], ["Si", "1a", -0.0073, 0, 0.1241], ["Si", "1a", 0.0112, 0, 0.3786], ["Si", "1a", 0.031, 0, 0.6305], ["Si", "1a", 0.0473, 0, 0.8863], ["Si", "1a", 0.2256, 0, 0.06], ["Si", "1a", 0.2546, 0, 0.317], ["Si", "1a", 0.2826, 0, 0.5698], ["Si", "1b", 0.5263, 0.5, 0.57], ["Si", "1b", 0.5258, 0.5, 0.4415], ["Si", "1b", 0.5066, 0.5, 0.1882], ["Si", "1b", 0.5448, 0.5, 0.6932], ["Si", "1b", 0.7873, 0.5, 0.7559], ["Si", "1b", 0.7493, 0.5, 0.1269], ["Si", "1b", 0.7689, 0.5, 0.3799], ["Si", "1b", 0.7865, 0.5, 0.6311], ["Si", "1b", 0.8026, 0.5, 0.8842], ["Si", "1b", 0.8004, 0.5, 0.0105], ["P", "1a", 0.2751, 0, 0.9484]], "relaxed_in": "r²SCAN", "before_relaxation": {"source": "a calculated one from the Open Quantum Materials Database", "space_group": "Pm", "cell": {"a": 5.531, "b": 3.916, "c": 31.22, "beta": 90.52}, "sites": [["Co", "1a", 0, 0, 0], ["Ge", "1a", 0.0202, 0, 0.7551], ["Ge", "1a", 0.0283, 0, 0.5061], ["Ge", "1a", 0.0289, 0, 0.254], ["Ge", "1a", 0.2709, 0, 0.8215], ["Ge", "1a", 0.2761, 0, 0.1878], ["Ge", "1a", 0.2783, 0, 0.4412], ["Ge", "1a", 0.2785, 0, 0.6908], ["Ge", "1b", 0.4995, 0.5, 0.0646], ["Ge", "1b", 0.5153, 0.5, 0.3193], ["Ge", "1b", 0.5348, 0.5, 0.9476], ["Ge", "1b", 0.5379, 0.5, 0.8188], ["Ge", "1b", 0.7644, 0.5, 0.5064], ["Ge", "1b", 0.765, 0.5, 0.254], ["Si", "1a", 0.0147, 0, 0.1241], ["Si", "1a", 0.0163, 0, 0.3795], ["Si", "1a", 0.0176, 0, 0.6288], ["Si", "1a", 0.0291, 0, 0.8866], ["Si", "1a", 0.2355, 0, 0.0581], ["Si", "1a", 0.265, 0, 0.3188], ["Si", "1a", 0.2759, 0, 0.5694], ["Si", "1b", 0.5165, 0.5, 0.5695], ["Si", "1b", 0.5287, 0.5, 0.4418], ["Si", "1b", 0.5296, 0.5, 0.1889], ["Si", "1b", 0.5303, 0.5, 0.6908], ["Si", "1b", 0.7691, 0.5, 0.7534], ["Si", "1b", 0.7701, 0.5, 0.127], ["Si", "1b", 0.7772, 0.5, 0.3811], ["Si", "1b", 0.7766, 0.5, 0.6296], ["Si", "1b", 0.7839, 0.5, 0.8836], ["Si", "1b", 0.8169, 0.5, 0.0103], ["P", "1a", 0.2621, 0, 0.949]]}}, "values": {"formation_energy_eV_per_atom": 0.038, "energy_above_hull_meV_per_atom": 87, "cohesive_energy_eV_per_atom": 4.27, "band_gap_eV": 0.0, "states_at_fermi_level_per_eV_per_atom": 0.02, "unenhanced_sommerfeld_coefficient_mJ_per_K2_per_mol_of_atoms": 0.06, "density_g_per_cm3": 3.77, "volume_Å3_per_atom": 20.79, "magnetic_order": "antiferromagnetic", "kind_of_order_is_decided_in_this_method": true, "net_moment_μB_per_formula_unit": 0.0, "dimensions_of_bonding": 3, "is_polar": true, "nearest_neighbours_Å": {"Co–P": 2.22, "Co–Si": 2.22, "Si–P": 2.29, "Si–Si": 2.34, "Ge–Si": 2.39}, "neighbours": {"Co": "1 P at 2.22 Å and 3 Si (1 at 2.22 and 2 at 2.26 Å) [CoPSi₃, with angles of 98, 103, 116 and 119°]", "Ge1, Ge11 and Ge12": "2 Si at 2.39 to 2.40 Å and 2 Ge at 2.43 to 2.45 Å", "Ge2, Ge3, Ge4 and Ge13": "1 Si at 2.39 to 2.41 Å and 3 Ge at 2.42 to 2.45 Å", "Ge5, Ge6, Ge7 and Ge9": "3 Si at 2.39 to 2.41 Å and 1 Ge at 2.45 Å", "Ge8": "4 Si (1 at 2.41 and 3 at 2.42 Å) [tetrahedron, angles 98 to 113°]", "Ge10": "2 Si at 2.41 and 2.44 Å and 2 P at 2.44 Å [GeSi₂P₂ tetrahedron, angles 106 to 113°]", "Si1, Si2, Si3, Si7, Si8, Si13 and Si14": "3 Si at 2.34 to 2.38 Å and 1 Ge at 2.40 to 2.41 Å", "Si4": "1 P at 2.29 Å, 2 Si at 2.37 Å and 1 Ge at 2.41 Å", "Si5": "1 Co at 2.22 Å, 1 Si at 2.38 Å and 2 Ge at 2.42 Å", "Si6, Si9, Si10 and Si12": "1 Si at 2.34 to 2.35 Å and 3 Ge at 2.39 to 2.40 Å", "Si11 and Si16": "2 Si at 2.35 to 2.37 Å and 2 Ge at 2.39 to 2.41 Å", "Si15": "4 Si (2 at 2.36 and 2 at 2.37 Å) [tetrahedron]", "Si17": "2 Co at 2.26 Å and 2 Ge at 2.42 and 2.44 Å", "P": "1 Co at 2.22 Å, 1 Si at 2.29 Å and 2 Ge at 2.44 Å [PCoSiGe₂ tetrahedron, angles 104 to 116°]"}, "shortest_distances_of_other_pairs_Å": {"Co–Ge": 3.59, "Co–Co": 3.89}, "lowest_mixture_of_other_formulas": [{"formula": "Si", "share_of_atoms": 0.438}, {"formula": "Ge", "share_of_atoms": 0.406}, {"formula": "CoSi2", "space_group": "Fm-3m", "share_of_atoms": 0.094, "formation_energy_eV_per_atom": -0.401, "structure_is_from": "the Materials Project"}, {"formula": "SiP", "space_group": "Cmc2_1", "share_of_atoms": 0.062, "formation_energy_eV_per_atom": -0.182, "structure_is_from": "the Materials Project"}], "energy_above_that_mixture_meV_per_atom": 87}, "notes_on_the_results": {"notes": ["DFT reaches this structure both by itself and after a learned potential has taken the relaxation's first steps. No distortion of lower symmetry was looked for, except any that an order of spins or orbitals brings, so the crystal may be unstable against one.", "The states at the Fermi level are averaged over about 0.1 eV. Its bands overlap so little that this average may be what gives it most of them, so they and the Sommerfeld coefficient are only rough.", "The formation energy is relative to ferromagnetic fcc Co (lower in r²SCAN than its usual form), diamond Ge, diamond Si and black P (measured enthalpies usually start from red P or else from white P, which lies higher).", "It has no gap, as the valence and conduction bands overlap, by at least 0.05 eV."]}, "run_times": {"relaxation_and_ground_state": ["The learned potential PET-OMat, first guess at the structure, which DFT may not use (32 atoms): 9 s on 4 vCPUs (AMD EPYC).", "r²SCAN single point, 19 runs: from 21 s (32 atoms, 56 k-points, light settings) to 9.0 min (64 atoms, 70 k-points, spin-polarised) on 16 vCPUs, summing to 27 min.", "r²SCAN relaxation, 3 runs (spin-polarised): from 81 s (32 atoms, 60 k-points, 6 steps) to 2.5 min (64 atoms, 30 k-points, 7 steps) on 16 vCPUs, summing to 5.3 min.", "r²SCAN single point with band energies, 2 runs (64 atoms, 70 k-points, spin-polarised): 4.7 min (bands at 20 k-points) and 9.6 min (bands at 80 k-points) on 16 vCPUs (Intel Xeon).", "Together these used 12 vCPU-hours."]}}